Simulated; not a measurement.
{"formula": "NaTl2NpBr6", "space_group": "P2_1/c", "property": "relaxed structure and formation energy", "method": {"name": "r²SCAN+U (U = 1 eV on Np)", "program": "dft", "known_error": "On 18 oxides and halides of Np and Pu in our tests, each left out of the fit of its elements' energies, it missed measured formation enthalpies by 0.04 eV per atom on average, but, partly against estimated enthalpies, it put some halides 0.05 to 0.27 too low."}, "notes": ["A learned potential took the relaxation's first steps, and DFT finished it. No distortion of lower symmetry was looked for, except any that an order of spins or orbitals brings, so the crystal may be unstable against one.", "The values with spin–orbit coupling rest on a further run, with no atom moved and the spins started along c. All the others leave it out.", "The hull is built from a list of measured and predicted phases of these elements, in the same method. Most of those were relaxed by a learned potential and then loosely by DFT, which in a few left the potential's cell as it was.", "The energies of the metals with a U, and of O₂, F₂ and Cl₂, each have a shift that is fitted to measured formation enthalpies.", "In our tests on halides, partly against estimated enthalpies, the method favoured trivalent Np too much, by up to 0.25 eV per atom, which bears on the energy above the hull.", "A label such as Br1 counts that element's sites, in the structure's order.", "The formation energy is relative to bcc Na, hcp Tl, Np's fitted energy and solid Br₂.", "Our list of phases has no other structure of this formula, so none was compared.", "The moments on neptunium are the spins alone, without the orbital moment, which opposes the spin and is usually as large or larger. The real moments on neptunium, and their order, may be quite different, or they may vanish.", "Neptunium has no stable isotope, so this crystal is radioactive.", "The formation energy isn't corrected for spin–orbit coupling.", "In our tests on NpO₂ and PuO₂, the gap in r²SCAN+U was 0.9 to 1.4 eV too narrow (against the measured gaps in McCleskey et al., J. Appl. Phys. 113, 013515, 2013).", "With spin–orbit coupling a gap in r²SCAN+U is usually too narrow, so it needn't be nearer the real one than the gap without.", "r²SCAN+U can choose the wrong magnetic order, or give one to a crystal that really has none."], "caution": "Some of these results are doubtful; see the notes after them.", "values": {"formation_energy_eV_per_atom": -1.55, "energy_above_hull_meV_per_atom": 24, "band_gap_eV": 2.82, "gap_is_direct": false, "least_direct_gap_eV": 2.83, "density_g_per_cm3": 5.52, "volume_Å3_per_atom": 34.52, "magnetic_order": "ferromagnetic", "kind_of_order_is_decided_in_this_method": false, "net_moment_μB_per_formula_unit": 4.0, "band_gap_with_spin_orbit_eV": 2.54, "dimensions_of_bonding": 3, "is_polar": false, "nearest_neighbours_Å": {"Np–Br": 2.9, "Na–Br": 2.93, "Tl–Br": 3.3}, "neighbours": {"Na": "6 Br (2 at 2.93, 2 at 2.97 and 2 at 2.99 Å) [NaBr₆ octahedron]", "Tl": "8 Br at 3.30 to 3.87 Å [1 more Br at 4.52 Å]", "Np": "6 Br (2 at 2.90 and 4 at 2.91 Å) [NpBr₆ octahedron]", "Br1": "1 Np at 2.91 Å, 1 Na at 2.99 Å and 3 Tl (1 at 3.34, 1 at 3.55 and 1 at 3.81 Å)", "Br2": "1 Np at 2.91 Å, 1 Na at 2.97 Å and 3 Tl (1 at 3.38, 1 at 3.59 and 1 at 3.87 Å)", "Br3": "1 Np at 2.90 Å, 1 Na at 2.93 Å and 2 Tl at 3.30 and 3.34 Å"}, "lowest_mixture_of_other_formulas": [{"formula": "Tl2NpBr5", "space_group": "Pnma", "share_of_atoms": 0.8, "formation_energy_eV_per_atom": -1.516, "structure_is_by_analogy": true}, {"formula": "NaBr", "space_group": "Fm-3m", "share_of_atoms": 0.2, "formation_energy_eV_per_atom": -1.807, "structure_is_from": "the Materials Project"}], "energy_above_that_mixture_meV_per_atom": 24}, "structure": {"cell": {"a": 7.561, "b": 8.24, "c": 13.293, "beta": 123.52}, "sites": [["Na", "2a", 0, 0, 0], ["Tl", "4e", 0.2164, 0.0856, 0.7484], ["Np", "2d", 0.5, 0, 0.5], ["Br", "4e", 0.132, 0.1883, 0.4455], ["Br", "4e", 0.2677, 0.6968, 0.447], ["Br", "4e", 0.3652, 0.0327, 0.2499]], "relaxed_in": "r²SCAN+U (U = 1 eV on Np)", "before_relaxation": {"source": "a calculated one from the Alexandria database", "space_group": "P2_1/c", "cell": {"a": 7.703, "b": 8.261, "c": 13.455, "beta": 123.92}, "sites": [["Na", "2a", 0, 0, 0], ["Tl", "4e", 0.2185, 0.0811, 0.7478], ["Np", "2d", 0.5, 0, 0.5], ["Br", "4e", 0.1413, 0.1908, 0.4448], ["Br", "4e", 0.2627, 0.7031, 0.4452], ["Br", "4e", 0.3678, 0.0346, 0.253]]}}, "notes_on_the_results": {"notes": ["Through its 6 Br, Na shares faces with 2 Tl, edges with 4 Tl, and corners with 2 Tl and 6 Np. Through its 8 Br, Tl shares faces with 1 Na and 1 Np, edges with 2 Na, 4 Tl and 2 Np, and corners with 1 Na, 6 Tl and 1 Np. Through its 6 Br, Np shares faces with 2 Tl, edges with 4 Tl, and corners with 6 Na and 2 Tl.", "The magnetic order is undecided, since the lowest states are too close to rank with confidence. The spins lie 7.6 Å or more apart and hardly couple, so they would be paramagnetic at all but the lowest temperatures.", "Occupations of the f shells' natural orbitals, out of 1 for each spin, with U = 1 eV on Np: Np, majority 1.00 × 4, 0.04 × 2, 0.01 and minority 0.04, 0.03 × 2, 0.01 × 3, 0.00. These 5f orbitals are found without spin–orbit coupling, which would mix them, so the real states are combinations of them.", "The electrons with a U may settle in several states, and this is the lowest that a search found in this cell.", "The band gap is indirect, from Γ to the zone-boundary point k = (0.5, 0, 0). Both edges of the gap belong to the majority spin. The least direct gap within one spin lies at the zone-boundary point k = (0.5, 0, 0). Here k is in the reciprocal axes of the conventional cell."]}, "run_times": {"relaxation_and_ground_state": ["The learned potential PET-OMat, first guess at the structure, which DFT may not use (20 atoms): 10 s on 4 vCPUs (AMD EPYC).", "r²SCAN+U single point, 8 runs (spin-polarised): from 16 s (20 atoms, 12 k-points, light settings) to 88 s (40 atoms, 8 k-points, light settings) on 16 vCPUs (Intel Xeon), summing to 5.3 min.", "r²SCAN+U single point, 4 runs (20 atoms, spin-polarised, light settings): from 36 s (12 k-points) to 91 s (16 k-points) on 4 vCPUs (Intel Xeon), summing to 4.2 min.", "r²SCAN+U search for the lowest filling of the orbitals, 2 runs (20 atoms, 4 k-points, spin-polarised, light settings): 97 s to 2.7 min each on 4 vCPUs (Intel Xeon).", "r²SCAN+U relaxation, 5 runs (spin-polarised): from 5.5 min (20 atoms, 72 k-points, 2 steps) to 36 min (40 atoms, 36 k-points, 2 steps) on 16 vCPUs (Intel Xeon), summing to 64 min.", "r²SCAN+U single point with band energies, 4 runs (20 atoms, spin-polarised): from 40 s (12 k-points, bands at 14 k-points) to 3.1 min (72 k-points, bands at 69 k-points) on 16 vCPUs (Intel Xeon), summing to 8.1 min.", "r²SCAN+U+SOC single point with band energies, 2 runs (20 atoms, 12 k-points): 8.1 min (bands at 14 k-points) and 42 min (with a search for the band edges over many further k-points) on 16 vCPUs (Intel Xeon).", "Together these used 35 vCPU-hours."]}}